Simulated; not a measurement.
{"formula": "SrSnO3", "space_group": "Imma", "property": "a calculation that gave no result", "of": {"calculation": "a search for hops in a learned potential", "settings": {"ion": "O", "by": "interstitial"}}, "method": {"name": "a search for hops in a learned potential, for the crystal as relaxed in r²SCAN", "program": "UPET 0.3.1, and the DFT code"}, "notes": ["The remaining notes are on the crystal's structure and ground state.", "The gap in r²SCAN is typically 20 to 30% too narrow, by our tests."], "structure": {"cell": {"a": 5.717, "b": 8.05, "c": 5.763}, "sites": [["Sr", "4e", 0, 0.25, 0.4927], ["Sn", "4a", 0, 0, 0], ["O", "4e", 0, 0.25, 0.9267], ["O", "8g", 0.25, 0.0402, 0.25]], "relaxed_in": "r²SCAN", "starting_structure": "a calculated one from the Materials Project"}, "ground_state": {"method": "r²SCAN", "program": "dft", "energy_above_hull_meV_per_atom": 0, "magnetic_order": "none"}, "notes_on_the_results": {"notes": ["No barrier is given for interstitial O, since the search in the learned potential failed to reach the saddle of a hop that may decide the barrier, and a second search, in PET-OMat, gave no sound path either. So DFT had no sound path to calculate. The search ran in the learned potential PET-MAD, in a supercell of 80 atoms that repeats every 11.4 Å, with the crystal's lattice held. The interstitial and its saddles were then relaxed again in a cell of 320 atoms (16.2 Å), whose energies are given. The potential has no notion of charge. In PET-MAD the perfect supercell is slightly unstable: relaxed from small random shifts, its atoms end up to 0.26 Å from their sites, and its energy falls by 3.8 meV per atom, or 0.30 eV in all. The hops are those of the distorted supercell, with one of each kind standing for the rest. The interstitial can rest in several forms. Form A is at (0.27, 0.02, 0.16), with 1 Sn at 2.02 Å and 1 O at 1.46 Å. Form B, which is 0.10 eV higher, is at (0.28, 0.12, 0.32), with 1 Sn at 2.05 Å and 1 O at 1.46 Å. Form C, which is 0.15 eV higher, is at (0.08, 0.22, 0.00), with 1 Sn at 2.01 Å and 1 O at 1.46 Å. Form D, which is 0.15 eV higher, is at (0.10, 0.70, 0.14), with 1 Sn at 2.05 Å and 1 O at 1.46 Å. Energies are counted from the interstitial's lowest form. The interstitial's lowest hops are one from form A to form A, of 0.58 Å, with its saddle at 0.10 eV; one from form D to form D, in which 2 atoms move together, by 0.78 and 0.78 Å, at 0.31 eV; one from form B to form B, in which 2 atoms move together, by 0.76 and 0.76 Å, at 0.33 eV; another from form D to form D, in which 2 atoms move together, by 0.78 and 0.78 Å, at 0.49 eV; one from form C to form C, of 0.69 Å, at 0.62 eV. Of 40 candidate hops, 19 were followed to a saddle. As the potential relaxes them, without DFT, the hops that it followed to a saddle cross the crystal along a at 0.62 eV, which is at best an upper limit. That figure doesn't count as a value. Halfway along, and roughly relaxed by the potential in the smaller cell, 2 hops whose saddles weren't reached lie at 0.12 eV and 0.36 eV. The search broke down there, so that is no result. Every barrier, place, length and energy here, but the perfect crystal's, comes from structures that the learned potential relaxed and DFT didn't. Fixed settings of the search for hops, unless a run says otherwise: BFGS relaxes the defect's forms to 0.015 eV/Å or for 150 steps, whichever comes first. A band starts with 5 to 9 images between its ends, and has springs of 1 eV/Å² and the improved tangent. FIRE moves it to 0.3 eV/Å or for 25 steps, and then, with its top image climbing and looser limits for the others, to 0.04 eV/Å or for 80 steps. A band that passes a resting place is split there. A top image that hasn't settled is then moved on its own, by BFGS. A hop is given up if its ends relax to other places, if over 0.12 eV/Å is left on its top image, or if an atom jumps over 2.2 Å between images. In a larger cell BFGS relaxes each form and saddle to 0.01 eV/Å or for 110 steps, with a saddle kept from moving along its band. Any band still running 120 minutes into the search is stopped, and so is any relaxation at 180 minutes. Within one search, any second potential only recalculates the energies, with no atom moved, and its figures aren't given here."]}, "run_times": {"this_calculation": ["The learned potential PET-MAD, relaxations and nudged elastic bands for an interstitial's hops (81 atoms, at least 19 paths, minima and saddles relaxed again with 321 atoms): 72 min on 16 vCPUs (Intel Xeon).", "The learned potential PET-OMat, relaxations and nudged elastic bands for an interstitial's hops (81 atoms, at least 21 paths, minima and saddles relaxed again with 321 atoms): 68 min on 16 vCPUs (AMD EPYC).", "Together these used 37 vCPU-hours."]}}